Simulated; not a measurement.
{"series": "elimination from an adsorbed fragment, as the crystal changes (reaction: GeH₂* → Ge* + H₂(g); face: (001)-2×1; cover of the other sites: none; site: the two atoms of one dimer, bridged)", "what_changes": "the crystal", "about": "These values are gathered from the members' own records, and the series may have further members that aren't given here. A pair of members is compared in the methods that have both. The methods disagree on it if two put it in opposite orders, each by more than any stated margin, and it's otherwise too close to tell if one is within that margin. Signs are counted likewise. A percentage is null where the mean size is within the margin. Agreement between methods doesn't show that they're right.", "quantities": [{"quantity": "the reaction energy, in eV", "methods_and_checks": ["Plane-wave PAW DFT on slabs in the DFT code, with no zero-point terms. A learned potential proposed the structures, r²SCAN+rVV10 converged them, and any other method is a single point on those. This sort of step hasn't been checked against measurements. Where 17 of our saddles' energies from the gas were set against experiments, mostly for small molecules on silicon and metals, r²SCAN+rVV10 was off by 0.38 eV on average (70% of their mean size), and too low in 16. On the same structures the error was 0.30 eV (55%) in rev-vdW-DF2, 0.28 eV (51%) in RPBE. RPBE has no dispersion term, so can put a state that dispersion binds, as it does a large adsorbed molecule, far too high. The methods' agreement is therefore also counted without it."], "members": [{"member": "Ge, bridging the two atoms of one dimer (Ge and Ge)", "note": "Its own record lists a doubt.", "r²SCAN+rVV10": 0.66, "HSE06-D3(BJ)": 0.62, "rev-vdW-DF2": 0.23, "RPBE": 0.18}, {"member": "Si, bridging the two atoms of one dimer (Si and Si)", "r²SCAN+rVV10": 1.0, "HSE06-D3(BJ)": 0.98, "rev-vdW-DF2": 0.62, "RPBE": 0.56}], "agreement": {"margin": 0.03, "all methods but RPBE": {"on_each_member's_sign": {"agree": 2, "disagree": 0}, "on_each_pair's_order": {"agree": 1, "disagree": 0}}, "all methods": {"on_each_member's_sign": {"agree": 2, "disagree": 0}, "on_each_pair's_order": {"agree": 1, "disagree": 0}}, "HSE06-D3(BJ) against r²SCAN+rVV10": {"on_each_member's_sign": {"agree": 2, "disagree": 0}, "on_each_pair's_order": {"agree": 1, "disagree": 0}, "mean_difference": -0.03, "mean_absolute_difference_as_percent_of_the_mean_size": 3.6, "mean_absolute_difference_in_changes_between_members_as_percent_of_their_mean_size": 5.9}, "rev-vdW-DF2 against r²SCAN+rVV10": {"on_each_member's_sign": {"agree": 2, "disagree": 0}, "on_each_pair's_order": {"agree": 1, "disagree": 0}, "mean_difference": -0.405, "mean_absolute_difference_as_percent_of_the_mean_size": 48.8, "mean_absolute_difference_in_changes_between_members_as_percent_of_their_mean_size": 14.7}, "RPBE against r²SCAN+rVV10": {"on_each_member's_sign": {"agree": 2, "disagree": 0}, "on_each_pair's_order": {"agree": 1, "disagree": 0}, "mean_difference": -0.46, "mean_absolute_difference_as_percent_of_the_mean_size": 55.4, "mean_absolute_difference_in_changes_between_members_as_percent_of_their_mean_size": 11.8}}}]}